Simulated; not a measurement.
{"formula": "Ba2SrIn2Sb4", "space_group": "C2/m", "property": "Bader charges", "method": {"name": "r²SCAN+rVV10, with Bader's analysis of the density", "program": "our DFT code", "known_error": "In our tests on over 100 crystals, our DFT code's and VASP's mean charges of an element differed by 0.01 e in the median, and by about 0.3 e at most, in perchlorates, where our DFT code's match a calculation with all the electrons."}, "notes": ["Sites are numbered by element in the order of the structure's list, and are given only where an element's atoms differ by 0.05 e or more.", "A Bader charge is not an oxidation state: in a salt it's usually smaller, and in an alloy it also counts how the atoms share the space.", "Our own script averages the atoms' charges, and gives any maximum of the density on a bond between two like atoms of a non-metal or metalloid to those atoms.", "Electrons between the atoms, as in an electride, count as an atom's unless the density has a maximum there.", "The values leave out spin–orbit coupling."], "structure": {"cell": {"a": 17.344, "b": 4.67, "c": 8.231, "beta": 108.44}, "sites": [["Ba", "4i", 0.1276, 0, 0.5574], ["Sr", "2a", 0, 0, 0], ["In", "4i", 0.3338, 0, 0.0125], ["Sb", "4i", 0.2131, 0, 0.2086], ["Sb", "4i", 0.4825, 0, 0.2788]], "relaxed_in": "r²SCAN+rVV10", "starting_structure": "a calculated one from the Alexandria database"}, "values": {"mean_charges_e": {"Ba": 1.33, "Sr": 1.4, "In": 0.36, "Sb": -1.19}, "charges_of_unlike_sites_e": {"Sb1": -1.08, "Sb2": -1.3}, "mean_basin_volumes_Å3": {"Ba": 30.5, "Sr": 20.6, "In": 26.1, "Sb": 45.6}}, "ground_state": {"method": "r²SCAN+rVV10", "program": "our DFT code", "energy_above_hull_meV_per_atom": 10, "magnetic_order": "none"}, "run_times": {"this_property": ["Our DFT code, r²SCAN+rVV10 single point with Bader charges (9 atoms, 288 k-points): 21 s on 16 vCPUs (AMD EPYC)."]}}